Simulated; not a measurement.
{"formula": "La2MgIr3Al4", "space_group": "P-4m2", "property": "electric field gradients and quadrupole couplings", "method": {"name": "r²SCAN", "program": "dft", "known_error": "These runs use's own PAW data, which differ from the ground state's."}, "notes": ["The gradients are for atoms at rest. Vzz is the tensor's principal value of largest size. A coupling is the size of eQVzz/h, for the isotope's tabulated quadrupole moment Q (Stone, IAEA, INDC(NDS)-0833, 2021). A site's number counts its element's sites in the structure's order.", "Spin–orbit coupling is left out, which can move the gradients at and beside Ir. In our tests it moved some heavy elements' by next to nothing, and Bi's in Bi₂Se₃ by over half.", "At La, Mg, Al1, Al2 and Al3, a coarser mesh of k-points may change the gradient by up to a quarter, or by 0.04 × 10²¹ V/m² where it is small."], "values": {"sites": {"La": {"Vzz_1e21_V_per_m2": 6.17, "asymmetry": 0.22, "isotope": "139La", "quadrupole_coupling_size_MHz": 30.7, "highest_NQR_line_MHz": 6.55}, "Mg": {"Vzz_1e21_V_per_m2": 0.45, "asymmetry": 0.0, "isotope": "25Mg", "quadrupole_coupling_size_MHz": 2.16, "highest_NQR_line_MHz": 0.649}, "Ir1": {"Vzz_1e21_V_per_m2": -19.6, "asymmetry": 0.0, "Vzz_axis": "along c", "isotope": "191Ir", "quadrupole_coupling_size_MHz": 387, "highest_NQR_line_MHz": 193}, "Ir2": {"Vzz_1e21_V_per_m2": -16.2, "asymmetry": 0.11, "Vzz_axis": "along c (towards a neighbouring Al)", "isotope": "191Ir", "quadrupole_coupling_size_MHz": 319, "highest_NQR_line_MHz": 160}, "Al1": {"Vzz_1e21_V_per_m2": -0.71, "asymmetry": 0.0, "isotope": "27Al", "quadrupole_coupling_size_MHz": 2.53, "highest_NQR_line_MHz": 0.76}, "Al2": {"Vzz_1e21_V_per_m2": -0.81, "asymmetry": 0.0, "isotope": "27Al", "quadrupole_coupling_size_MHz": 2.88, "highest_NQR_line_MHz": 0.863}, "Al3": {"Vzz_1e21_V_per_m2": 2.22, "asymmetry": 0.56, "isotope": "27Al", "quadrupole_coupling_size_MHz": 7.86, "highest_NQR_line_MHz": 2.24}}}, "structure": {"cell": {"a": 4.192, "c": 11.202}, "sites": [["La", "2g", 0, 0.5, 0.2642], ["Mg", "1a", 0, 0, 0], ["Ir", "1b", 0.5, 0.5, 0], ["Ir", "2g", 0, 0.5, 0.6297], ["Al", "1c", 0.5, 0.5, 0.5], ["Al", "1d", 0, 0, 0.5], ["Al", "2g", 0, 0.5, 0.8603]], "relaxed_in": "r²SCAN", "starting_structure": "a calculated one from the Alexandria database"}, "ground_state": {"method": "r²SCAN", "program": "dft", "energy_above_hull_meV_per_atom": 96, "magnetic_order": "none"}, "notes_on_the_results": {"notes": ["By Löwdin's projections in the DFT code, Ir1's d orbitals hold 8.26 electrons, and dxy + dx²−y² − (dxz + dyz)/2 − dz² is +0.01, with z along the axis of Vzz; Ir2's d orbitals hold 8.23 electrons, and dxy + dx²−y² − (dxz + dyz)/2 − dz² is +0.01, with z along the axis of Vzz. These counts move charge from anions to cations, so they compare only between sites with like neighbours, and to about 0.03 electron. A positive imbalance makes Vzz more positive, but uneven p orbitals, which aren't counted, often outweigh it.", "The gradient at Ir1 and Ir2 is less sure than the known error says."]}, "run_times": {"this_property": ["r²SCAN single point with electric field gradients (10 atoms, 1,960 k-points): 2.0 min on 4 vCPUs (Intel Xeon).", "r²SCAN single point with electric field gradients on a coarser k-mesh as a check (10 atoms, 968 k-points): 78 s on 4 vCPUs (Intel Xeon).", "r²SCAN single point (10 atoms, 432 k-points): 31 s on 4 vCPUs (AMD EPYC).", "Together these used 15 vCPU-minutes."]}}